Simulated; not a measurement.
{"formula": "C13H9BrN4", "space_group": "Cc", "property": "orbital make-up of the electronic states", "method": {"name": "r²SCAN+rVV10, with Löwdin's projections of the states", "program": "our DFT code", "known_error": "In our tests on 61 crystals, our DFT code and VASP agreed within 0.05 eV on a centre and 1 point on a share nine times in ten, but another choice of orbitals often changes a share by 10 to 60% of itself, and typically moves a centre by 0.1 eV, or by 0.3 for an early metal's d and 0.7 for a metal's p."}, "notes": ["Our DFT code projects the states on free atoms' orbitals, made orthogonal by Löwdin's method, and our own script averages over energy, so counts and shares are approximate.", "A shell's centre is the mean energy of the middle 80% of its filled states, over all its element's atoms, and its marks are the means around their 10% and 90% points. Its count includes its share of the bonds, so a formally empty shell has one too.", "Energies are from the valence-band top, and states are counted down to −12 eV. A shell may have gaps between its marks, so its centre is a mean and needn't be a level. Weight in a distant band can pull a mark far out, and the centre too.", "The shares of the highest filled and the lowest empty state are means over any states that are degenerate with them. Those within 0.3 eV can differ, since a flatter band nearby can outweigh that state.", "The rest of the states lies in shells that aren't named, such as most elements' outer s, or in no orbital, as between the atoms.", "These states are calculated without spin–orbit coupling, which would split Br 4p.", "The remaining notes are on the crystal's structure and ground state.", "In a crystal of molecules, the gap in r²SCAN+rVV10 was typically 35 to 45% narrower than by G₀W₀ in our tests."], "caution": "Some of these results are doubtful; see the notes after them.", "values": {"filled_shells": {"C 2p": {"electrons_per_atom": 2.8, "centre_eV": -4.79, "lower_mark_eV": -9.7, "upper_mark_eV": -0.9}, "H 1s": {"electrons_per_atom": 0.7, "centre_eV": -5.78, "lower_mark_eV": -9.9, "upper_mark_eV": -3.1}, "N 2p": {"electrons_per_atom": 3.2, "centre_eV": -4.79, "lower_mark_eV": -10.7, "upper_mark_eV": -1.5}, "Br 4p": {"electrons_per_atom": 5.0, "centre_eV": -2.45, "lower_mark_eV": -5.6, "upper_mark_eV": -1.0}}, "shares_within_0.3_eV_of_the_valence_band_top_percent": {"C 2p": 68, "N 2p": 20, "Br 4p": 11, "the rest": 1}, "shares_within_0.3_eV_of_the_conduction_band_bottom_percent": {"N 2p": 49, "C 2p": 45, "Br 4p": 1, "H 1s": 1, "the rest": 4}, "shares_of_the_highest_filled_state_percent": {"C 2p": 68, "N 2p": 25, "Br 4p": 6, "the rest": 1}, "shares_of_the_lowest_empty_state_percent": {"C 2p": 51, "N 2p": 43, "Br 4p": 1, "H 1s": 1, "the rest": 4}}, "structure": {"cell": {"a": 10.846, "b": 10.996, "c": 9.693, "beta": 93.03}, "sites": [["C", "4a", 0, 0.0684, 0], ["C", "4a", 0.0168, 0.2754, 0.0799], ["C", "4a", 0.0314, 0.1515, 0.1047], ["C", "4a", 0.1906, 0.2966, 0.6129], ["C", "4a", 0.2096, 0.3901, 0.7078], ["C", "4a", 0.2168, 0.1764, 0.6464], ["C", "4a", 0.2535, 0.3619, 0.8411], ["C", "4a", 0.2604, 0.1483, 0.7794], ["C", "4a", 0.2776, 0.2412, 0.8756], ["C", "4a", 0.3928, 0.2225, 0.2129], ["C", "4a", 0.441, 0.2664, 0.3465], ["C", "4a", 0.4557, 0.3909, 0.3713], ["C", "4a", 0.4716, 0.1833, 0.4518], ["H", "4a", 0.0084, 0.0285, 0.5193], ["H", "4a", 0.0386, 0.3412, 0.1608], ["H", "4a", 0.0667, 0.1199, 0.2052], ["H", "4a", 0.1902, 0.4836, 0.6793], ["H", "4a", 0.2061, 0.105, 0.5699], ["H", "4a", 0.2675, 0.4327, 0.9177], ["H", "4a", 0.2835, 0.0554, 0.8063], ["H", "4a", 0.4314, 0.4549, 0.2894], ["H", "4a", 0.4591, 0.0868, 0.4334], ["N", "4a", 0.3213, 0.2114, 0.0114], ["N", "4a", 0.3359, 0.0971, 0.0537], ["N", "4a", 0.3551, 0.293, 0.1069], ["N", "4a", 0.3813, 0.1027, 0.1807], ["Br", "4a", 0.1253, 0.3323, 0.4317]], "relaxed_in": "r²SCAN+rVV10", "starting_structure": "a measured one from the Crystallography Open Database"}, "ground_state": {"method": "r²SCAN+rVV10", "program": "our DFT code", "energy_above_hull_meV_per_atom": 318, "magnetic_order": "none"}, "notes_on_the_results": {"notes": ["What a shell has below the lowest energy that is counted, as in the 2s bands of N, O and F, is left out, so its count can be short. That limit may run through a band here, so the marks and centres of N 2p may depend on it.", "The remaining notes are on the crystal's structure and ground state.", "Its volume ends 7% smaller than in the measured structure from which it began. The calculation leaves out thermal and zero-point expansion."]}, "run_times": {"this_property": ["Our DFT code, r²SCAN+rVV10 single point with density of states (54 atoms, 48 k-points, 294-point k-mesh for the density of states): 2.6 min on 16 vCPUs (AMD EPYC)."]}}